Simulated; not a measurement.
{"fragment": "MoOCl4", "formula": "MoOCl4", "covered_by": "N(CH3)2*, 4 in the cell, or 3.0 a nm²", "face": "Mo₃Si(110)", "about": "Part of a network of reactions for the thermal atomic layer deposition of Mo3Si on itself. The slab was cut from the crystal at rev-vdW-DF2's lattice (a = 4.891 Å), and is 6.7 Å thick, with its lowest 44% of atoms held and Si outermost. In rev-vdW-DF2 it had the lowest surface energy of 15 endings of 5 low-index faces that aren't polar, each in its smallest cell, at chemical potentials midway between those of the film's equilibria with its two neighbouring solids. In rev-vdW-DF2's tests of this slab with Cl, CO and an adatom, a finer k-mesh than the energies' moved an energy of adsorption by up to 0.008 eV (0.5%), a wider cell (where the site was the same) by 0.005 eV (0.3%), and more held layers by 0.05 eV (3.1%), where the percentages are of those energies' mean size.", "method": "Plane-wave PAW DFT in our DFT code. rev-vdW-DF2 made the structures and vibrations, from starts that learned potentials proposed, and r²SCAN+rVV10, optB88-vdW and RPBE are single points on those structures. optB88-vdW is close kin to rev-vdW-DF2, so their agreement shows little. RPBE has no dispersion, so it binds large fragments too weakly, to the slab and to each other. A star marks what is adsorbed. Energies are electronic, with no zero-point energy unless they say so. PET-MAD ran with D3 dispersion. The slab is Mo48Si24, with its lowest 32 atoms held, in a cell of 1.35 nm² by 25 Å, with a dipole correction. Its k-mesh is 2×2 shifted for structures and 3×3 shifted for energies, which are extrapolated from a Gaussian smearing of 0.2 eV. Each energy had a search for lower electronic states. rev-vdW-DF2's also tested for a magnet, and the other methods have spin only where it found one. In a bond or a structure the slab's atoms are marked (s) and the layer's (l), and z is from the slab's highest atom under the layer alone. Atoms count as bonded within 1.22 times the sum of their covalent radii plus 0.1 Å, and hollows of different stacking aren't told apart. Wavenumbers are with the slab held still, so by the reduced mass the stretch of a bond to one of its atoms is too low, by up to about half where that atom is much the lighter. The layer is held still too, so the stretch of a heavy atom's bond to one of its light atoms can be several times too low. The layer's copies are spectators, and whatever the equation names is added to them. Every structure has that same count, which stay whole on the slab but are arranged anew, and its energy is taken against the layer alone, as its own search arranged it, which needn't be the lowest way. What is added can squeeze the spectators into the rest of a small cell, which can cost more than on a wide face at this coverage. Only a metal atom that is added, bare or in a complex, may bond to spectators, and not if one of its ligands is their like. Any other bond to one counts as another species, and so as another step. Whether such a layer would form, or last at a process's temperature, isn't tested here.", "the_layer_alone_in_rev-vdW-DF2": {"copies_by_their_bonds": {"N to 1 Mo and 1 Si": 4}}, "known_errors": ["Against 9 binding energies of H, O and small molecules on Ru, Rh and Ir, derived from measurements, the mean absolute error was 0.33 eV (29% of the mean size) in rev-vdW-DF2, 0.49 (43%) in r²SCAN+rVV10, 0.33 (29%) in optB88-vdW and 0.29 (25%) in RPBE. In rev-vdW-DF2, all of them were too strong. RPBE's error is mostly that of NH₃ and two alkanes, which it binds too weakly or not at all. In rev-vdW-DF2, 7 differences between them of over 0.2 eV (0.61 on average) were 25% off, and 100% had the right sign. So rev-vdW-DF2 missed our pass mark (0.2 eV and 25%, with differences under 50% off and 85% right in sign). Trends between faces are barely tested. No measured case had a halogen, a precursor or a large ligand, or was on Mo or a compound.", "In all 26 whole reactions that were checked against tabulated enthalpies (of metal halides, carbonyls and RuO₄), all four methods put the way from the gaseous precursor to the film too far uphill, by a mean 1.6 to 1.9 eV a molecule (47% to 57% of the mean size). Their spread doesn't show this error, and how it's shared among the steps is unknown.", "That check is of clean faces. Among spectators only two values were checked, water's binding among O on Ru and CO's barrier to burning among O on Rh (with 0.44 of a layer, against the measured 0.5), and the mean absolute error was 0.18 eV (20% of the mean size) in rev-vdW-DF2, 0.33 (37%) in r²SCAN+rVV10, 0.18 (21%) in optB88-vdW and 0.27 (30%) in RPBE. These are too few for a pass.", "A lower arrangement may exist. A fragment that is no step's reactant has seldom had such a start.", "Of 161 random states and tops on covered faces, a search twice as long from another seed found one lower by over 0.1 eV for 29 (18%), by 1.12 eV at most, and only a higher one for 25. It found one for 1 of the 2 that had none.", "In 14 random cases with no spin in the narrower cells, VASP's r²SCAN+rVV10 gave the saddles' heights over their two ends within 0.008 eV of this program's on average (1.0% of their mean size), and 0.04 eV at worst."], "search": "The learned potential PET-MAD relaxed 56 starts, and then 48 changes to the lowest. The starts brought the free molecule down onto the layer or into a hole in it, or took its poses from the clean face, so a lower form may lie behind a barrier. Some were set aside, as it broke up (2 starts). Another learned potential relaxed the lowest again. DFT relaxed 6 of the proposed structures.", "reaction": "MoOCl4(g) → MoOCl4*", "its_energy_eV": {"covered": {"rev-vdW-DF2": -3.1, "r²SCAN+rVV10": -3.45, "optB88-vdW": -3.28, "RPBE": -0.81, "range": "2.64 eV, 99% of their mean size (0.35 eV without RPBE)", "signs": "agree"}, "clean": {"rev-vdW-DF2": -3.48, "r²SCAN+rVV10": -3.67, "optB88-vdW": -3.5, "RPBE": -1.64}}, "rise_from_the_clean_face_eV": {"rev-vdW-DF2": 0.38, "r²SCAN+rVV10": 0.22, "optB88-vdW": 0.21, "RPBE": 0.82, "range": "0.61 eV, 150% of their mean size (0.17 eV without RPBE)", "signs": "agree"}, "entrance": "PET-MAD pressed the molecule through the layer onto the slab and lifted it off in several ways, and DFT relaxed only the highest point of the lowest one or two, with the height of its centre held and springs that keep its bonds from stretching far, which can raise it. A point whose layer then moved by over 0.8 Å is passed over, so the easiest way in may be lower. It lay 5.7 Å from the slab, and at -0.98 eV against the free molecule in rev-vdW-DF2. So no clear barrier over the gas was seen, but the potential may hide one further in.", "in_rev-vdW-DF2": {"bonded": "Mo to 2 Mo and 1 Si; Cl to 1 Mo (×2); Cl to 1 Si; O to 1 Mo and 1 Si", "bonded_on_the_clean_face": "Mo to 2 Mo and 1 Si; Cl to 1 Mo (×2); Cl to 1 Si; O to 1 Mo and 1 Si", "bonds_to_the_slab_Å": {"Mo1–Mo(s)": [2.52, 3.26], "Mo1–Si(s)": [2.52], "Cl2–Mo(s)": [2.62], "Cl3–Si(s)": [2.25], "Cl4–Mo(s)": [2.49], "O6–Si(s)": [1.7], "O6–Mo(s)": [2.14]}, "own_bonds_Å": {"Mo1–Cl2": 2.46, "Mo1–Cl3": 2.59, "Mo1–Cl4": 2.5, "Mo1–Cl5": 2.4, "Mo1–O6": 2.12}, "bader_charge_e": -2.37, "bader_charges_e": {"Mo1": 1.27, "Cl2": -0.57, "Cl3": -0.65, "Cl4": -0.52, "Cl5": -0.56, "O6": -1.34}, "work_function_eV": {"the_layer_alone": 3.42, "with_it": 4.66}, "to_the_nearest_spectators_Å": ["Cl2–H(l) 2.67", "Cl3–H(l) 2.68", "Cl4–H(l) 2.87"], "structure_Å": "Mo1 0.00 0.00 1.60; Cl2 -0.68 2.33 1.98; Cl3 -2.50 -0.34 2.18; Cl4 2.47 -0.31 1.79; Cl5 0.17 -0.70 3.88; O6 0.25 -2.01 0.99; Mo(s) -0.41 -0.90 -0.71; Mo(s) -1.21 2.11 -0.57; Si(s) 1.17 1.33 -0.19; Si(s) -2.80 -0.02 -0.03; Mo(s) 2.82 -0.62 -0.66; Si(s) 1.23 -2.92 -0.07; H(l) -2.77 3.20 3.39; H(l) -3.85 -2.56 2.86; H(l) 2.50 2.53 1.40"}, "run_times": ["a search for a fragment's layers with the learned potential PET-MAD (162 atoms): 3,865 s on 16 vCPUs (AMD EPYC).", "anneals by molecular dynamics, and relaxations with a learned potential, and not DFT (108 atoms): 82 s on one shared H100.", "relaxations with a learned potential, and not DFT, 2 runs (108 to 114 atoms): 1 to 2 s each on one shared H100.", "rev-vdW-DF2 relaxation of a slab in our DFT code, 10 runs (108 to 114 atoms): 122 to 504 s each on 16 vCPUs (AMD EPYC).", "rev-vdW-DF2 single point on a slab in our DFT code, with a search for lower electronic states, 5 runs (108 to 114 atoms): 32 to 785 s each on 16 vCPUs (AMD EPYC, Intel Xeon).", "a search for a fragment's poses with the learned potential PET-MAD (78 atoms): 909 s on 16 vCPUs (AMD EPYC).", "a search for a fragment's poses among spectators with the learned potential PET-MAD (114 atoms): 1,231 s on 16 vCPUs (AMD EPYC).", "r²SCAN+rVV10 single point on a slab in our DFT code, with a search for lower electronic states, 3 runs (108 to 114 atoms): 222 to 427 s each on 16 vCPUs (AMD EPYC, Intel Xeon).", "optB88-vdW single point on a slab in our DFT code, with a search for lower electronic states, 3 runs (108 to 114 atoms): 64 to 133 s each on 16 vCPUs (AMD EPYC, Intel Xeon).", "RPBE single point on a slab in our DFT code, with a search for lower electronic states, 3 runs (108 to 114 atoms): 54 to 113 s each on 16 vCPUs (AMD EPYC, Intel Xeon).", "rev-vdW-DF2 force constants of an adsorbate by finite differences in our DFT code (114 atoms): 876 s on 16 vCPUs (Intel Xeon).", "rev-vdW-DF2 relaxation with a molecule's height held in our DFT code, with the learned potential PET-MAD choosing the steps, 2 runs (114 atoms): 303 to 402 s each on 16 vCPUs (AMD EPYC, Intel Xeon).", "rev-vdW-DF2 single point on a slab in our DFT code, with a search for lower electronic states (114 atoms): 257 s on 32 vCPUs (AMD EPYC).", "r²SCAN+rVV10 single point on a slab in our DFT code, with a search for lower electronic states (114 atoms): 425 s on 32 vCPUs (AMD EPYC).", "optB88-vdW single point on a slab in our DFT code, with a search for lower electronic states (114 atoms): 374 s on 32 vCPUs (Intel Xeon).", "RPBE single point on a slab in our DFT code, with a search for lower electronic states (114 atoms): 185 s on 32 vCPUs (AMD EPYC)."]}